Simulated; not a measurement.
{"material": "amorphous La₂Ti₂O₇ on GaN", "family": "amorphous insulators on GaN and silicon carbide", "design": {"channel": "GaN", "host": "Ti", "guest": "La", "share": 0.5, "nitrogen": 0}, "what": "one periodic stack of amorphous La₂Ti₂O₇ and GaN(0001), with two interfaces", "formula": "Ga120La18Ti18H18N120O72", "method": "Quenched from the melt with the learned potential PET-MAD, and partly relaxed in r²SCAN with the channel's inner planes held. The barriers use this stack's line-up, HSE06 edges for the channel, and dielectric-dependent PBE0 edges for the vibrating glass. The channel is two mirrored halves, whose backs are capped with hydrogen and face each other across a gap.", "check_against_measurements": {"summary": "Barriers for holes were compared with 18 photoemission values from three groups, mostly of simple oxides on GaN. A change of insulator within one group's values was 0.63 eV off, against 1.03 eV for predicting no change, but among the metal oxides alone it was hardly better than predicting no change. Barriers for electrons failed the same check (1.6 eV off, no better than no change), and oxynitrides, the interface's own dipole and the other properties are unchecked.", "properties": {"barrier for holes": {"bar": "missed, with an error in a change of 0.63 eV, where 0.5 was allowed and predicting no change gives 1.03", "least_change_taken_as_resolved": "0.65 eV"}}, "failed": {"barrier for electrons": "an error in a change of 1.63 eV, against a bar of 0.50 and 1.60 for predicting no change"}}, "known_limit": "Against 12 measured cases on GaN and SiC, ten of this method's conduction edges were within about 0.8 eV, as often high as low. MgO's was about 3 eV too low, and that of an oxide of Al and Ti 1.5 eV too high. So a change in the barrier for electrons between insulators was no better than predicting none.", "caveats": ["By our own rule, a cell is partly crystallised if its cations' strongest Bragg peak is over half a perfect crystal's. Glassy ones have 0.15 to 0.4 of it, and some lie between.", "The hybrid's gaps of these glasses can miss those of real films by about 2 eV either way. Silica's is 9.9 eV against a measured 8.9 (Afanas'ev and Stesmans, 2000), and MgO's barriers on GaN are 2.3 eV for holes and 0.1 for electrons, against a measured 1.2 and 2.8 (Supardan and colleagues, 2019)."], "against_photoemission": "This very pair wasn't compared. In the check's La₂O₃ on GaN, the barrier for holes is 0.97 eV below one group's measured value. In the check's TiO₂ on GaN, the insulator's conduction edge over the channel's valence edge is 0.53 eV above one group's measured value, and the barrier for holes is 0.34 eV above one group's measured value. This design may miss by another amount.", "quench_ps": 13.8, "partly_crystallised": false, "strongest_bragg_peak_of_the_cations": 0.33, "barriers_ev": {"electrons": 1.161, "holes": 0.773}, "r2scan_gap_at_one_k_point_ev": 2.336, "largest_force_left_ev_angstrom": 0.493, "structure_from_learned_potential": {"lattice_angstrom": [[9.567, 5.524, 0.0], [-9.567, 5.524, 0.0], [0.0, 0.0, 45.73]], "sites_fractional": [["Ga", 0.0029, 0.5014, 0.6134], ["Ga", 0.1753, 0.8346, 0.6172], ["Ga", 0.9992, 0.9994, 0.6137], ["Ga", 0.1615, 0.3278, 0.6148], ["Ga", 0.3294, 0.6629, 0.6116], ["Ga", 0.3328, 0.1668, 0.614], ["Ga", 0.5003, 0.4987, 0.606], ["Ga", 0.6629, 0.8334, 0.6137], ["Ga", 0.5023, 0.004, 0.6102], ["Ga", 0.6698, 0.3338, 0.6138], ["Ga", 0.8374, 0.6674, 0.6141], ["Ga", 0.8309, 0.1674, 0.6159], ["N", 0.1668, 0.6681, 0.5989], ["N", 0.3336, 0.0015, 0.5991], ["N", 0.1637, 0.1657, 0.5998], ["N", 0.3304, 0.4942, 0.5994], ["N", 0.4975, 0.8301, 0.5991], ["N", 0.503, 0.3333, 0.5994], ["N", 0.6687, 0.6675, 0.5997], ["N", 0.8307, 0.9999, 0.6004], ["N", 0.6705, 0.171, 0.5983], ["N", 0.8351, 0.5017, 0.6002], ["N", 0.0051, 0.8336, 0.601], ["N", 0.9983, 0.3319, 0.6], ["Ga", 0.166, 0.6677, 0.5567], ["Ga", 0.3322, 0.9994, 0.5568], ["Ga", 0.1661, 0.1666, 0.5571], ["Ga", 0.3309, 0.4987, 0.5558], ["Ga", 0.5, 0.833, 0.5564], ["Ga", 0.5004, 0.331, 0.556], ["Ga", 0.6691, 0.6687, 0.556], ["Ga", 0.8335, 0.0011, 0.5573], ["Ga", 0.6683, 0.1677, 0.5563], ["Ga", 0.8338, 0.5002, 0.5571], ["Ga", 0.0019, 0.8338, 0.5577], ["Ga", 0.9991, 0.3326, 0.5573], ["N", 0.0, 0.5, 0.5428], ["N", 0.1667, 0.8333, 0.5428], ["N", 0.0, 0.0, 0.5428], ["N", 0.1667, 0.3333, 0.5428], ["N", 0.3333, 0.6667, 0.5428], ["N", 0.3333, 0.1667, 0.5428], ["N", 0.5, 0.5, 0.5428], ["N", 0.6667, 0.8333, 0.5428], ["N", 0.5, 0.0, 0.5428], ["N", 0.6667, 0.3333, 0.5428], ["N", 0.8333, 0.6667, 0.5428], ["N", 0.8333, 0.1667, 0.5428], ["Ga", 0.0, 0.5, 0.5], ["Ga", 0.1667, 0.8333, 0.5], ["Ga", 0.0, 0.0, 0.5], ["Ga", 0.1667, 0.3333, 0.5], ["Ga", 0.3333, 0.6667, 0.5], ["Ga", 0.3333, 0.1667, 0.5], ["Ga", 0.5, 0.5, 0.5], ["Ga", 0.6667, 0.8333, 0.5], ["Ga", 0.5, 0.0, 0.5], ["Ga", 0.6667, 0.3333, 0.5], ["Ga", 0.8333, 0.6667, 0.5], ["Ga", 0.8333, 0.1667, 0.5], ["N", 0.1667, 0.6667, 0.486], ["N", 0.3333, 1.0, 0.486], ["N", 0.1667, 0.1667, 0.486], ["N", 0.3333, 0.5, 0.486], ["N", 0.5, 0.8333, 0.486], ["N", 0.5, 0.3333, 0.486], ["N", 0.6667, 0.6667, 0.486], ["N", 0.8333, 1.0, 0.486], ["N", 0.6667, 0.1667, 0.486], ["N", 0.8333, 0.5, 0.486], ["N", 0.0, 0.8333, 0.486], ["N", 1.0, 0.3333, 0.486], ["Ga", 0.1667, 0.6667, 0.4432], ["Ga", 0.3333, 1.0, 0.4432], ["Ga", 0.1667, 0.1667, 0.4432], ["Ga", 0.3333, 0.5, 0.4432], ["Ga", 0.5, 0.8333, 0.4432], ["Ga", 0.5, 0.3333, 0.4432], ["Ga", 0.6667, 0.6667, 0.4432], ["Ga", 0.8333, 1.0, 0.4432], ["Ga", 0.6667, 0.1667, 0.4432], ["Ga", 0.8333, 0.5, 0.4432], ["Ga", 0.0, 0.8333, 0.4432], ["Ga", 1.0, 0.3333, 0.4432], ["N", 0.0, 0.5, 0.4292], ["N", 0.1667, 0.8333, 0.4292], ["N", 0.0, 0.0, 0.4292], ["N", 0.1667, 0.3333, 0.4292], ["N", 0.3333, 0.6667, 0.4292], ["N", 0.3333, 0.1667, 0.4292], ["N", 0.5, 0.5, 0.4292], ["N", 0.6667, 0.8333, 0.4292], ["N", 0.5, 0.0, 0.4292], ["N", 0.6667, 0.3333, 0.4292], ["N", 0.8333, 0.6667, 0.4292], ["N", 0.8333, 0.1667, 0.4292], ["Ga", 0.0, 0.5, 0.3864], ["Ga", 0.1667, 0.8333, 0.3864], ["Ga", 0.0, 0.0, 0.3864], ["Ga", 0.1667, 0.3333, 0.3864], ["Ga", 0.3333, 0.6667, 0.3864], ["Ga", 0.3333, 0.1667, 0.3864], ["Ga", 0.5, 0.5, 0.3864], ["Ga", 0.6667, 0.8333, 0.3864], ["Ga", 0.5, 0.0, 0.3864], ["Ga", 0.6667, 0.3333, 0.3864], ["Ga", 0.8333, 0.6667, 0.3864], ["Ga", 0.8333, 0.1667, 0.3864], ["N", 0.1667, 0.6667, 0.3724], ["N", 0.3333, 1.0, 0.3724], ["N", 0.1667, 0.1667, 0.3724], ["N", 0.3333, 0.5, 0.3724], ["N", 0.5, 0.8333, 0.3724], ["N", 0.5, 0.3333, 0.3724], ["N", 0.6667, 0.6667, 0.3724], ["N", 0.8333, 1.0, 0.3724], ["N", 0.6667, 0.1667, 0.3724], ["N", 0.8333, 0.5, 0.3724], ["N", 0.0, 0.8333, 0.3724], ["N", 1.0, 0.3333, 0.3724], ["H", 0.3333, 1.0, 0.3501], ["H", 0.1667, 0.1667, 0.3501], ["H", 0.3333, 0.5, 0.3501], ["H", 0.5, 0.8333, 0.3501], ["H", 0.6667, 0.6667, 0.3501], ["H", 0.6667, 0.1667, 0.3501], ["H", 0.8333, 0.5, 0.3501], ["H", 0.0, 0.8333, 0.3501], ["H", 1.0, 0.3333, 0.3501], ["Ga", 0.0038, 0.5036, 0.0016], ["Ga", 0.17, 0.8328, 0.9998], ["Ga", 0.0007, 0.0015, 0.9972], ["Ga", 0.1687, 0.3337, 0.9993], ["Ga", 0.34, 0.6631, 0.0019], ["Ga", 0.3379, 0.1626, 0.9992], ["Ga", 0.5038, 0.4964, 0.002], ["Ga", 0.6709, 0.831, 0.0027], ["Ga", 0.501, 0.9984, 0.0004], ["Ga", 0.6711, 0.3332, 0.0003], ["Ga", 0.8372, 0.668, 0.9975], ["Ga", 0.8415, 0.1744, 0.9994], ["N", 0.1736, 0.6677, 0.0141], ["N", 0.3349, 0.9981, 0.0145], ["N", 0.1699, 0.1662, 0.0121], ["N", 0.3354, 0.4952, 0.0148], ["N", 0.504, 0.8337, 0.0145], ["N", 0.5029, 0.3294, 0.0143], ["N", 0.6712, 0.664, 0.0147], ["N", 0.8364, 0.0036, 0.0132], ["N", 0.6707, 0.166, 0.0135], ["N", 0.8354, 0.5018, 0.0136], ["N", 0.002, 0.8349, 0.0127], ["N", 0.0056, 0.3368, 0.0146], ["Ga", 0.1676, 0.6673, 0.057], ["Ga", 0.3333, 0.9999, 0.0569], ["Ga", 0.167, 0.1663, 0.0558], ["Ga", 0.3331, 0.4988, 0.0573], ["Ga", 0.5005, 0.8339, 0.0573], ["Ga", 0.5001, 0.3322, 0.0569], ["Ga", 0.6679, 0.666, 0.0571], ["Ga", 0.8348, 0.0013, 0.0564], ["Ga", 0.6675, 0.1666, 0.0565], ["Ga", 0.8332, 0.5007, 0.0566], ["Ga", 0.9999, 0.8336, 0.0558], ["Ga", 0.0009, 0.3336, 0.057], ["N", 0.0, 0.5, 0.0708], ["N", 0.1667, 0.8333, 0.0708], ["N", 0.0, 0.0, 0.0708], ["N", 0.1667, 0.3333, 0.0708], ["N", 0.3333, 0.6667, 0.0708], ["N", 0.3333, 0.1667, 0.0708], ["N", 0.5, 0.5, 0.0708], ["N", 0.6667, 0.8333, 0.0708], ["N", 0.5, 0.0, 0.0708], ["N", 0.6667, 0.3333, 0.0708], ["N", 0.8333, 0.6667, 0.0708], ["N", 0.8333, 0.1667, 0.0708], ["Ga", 0.0, 0.5, 0.1136], ["Ga", 0.1667, 0.8333, 0.1136], ["Ga", 0.0, 0.0, 0.1136], ["Ga", 0.1667, 0.3333, 0.1136], ["Ga", 0.3333, 0.6667, 0.1136], ["Ga", 0.3333, 0.1667, 0.1136], ["Ga", 0.5, 0.5, 0.1136], ["Ga", 0.6667, 0.8333, 0.1136], ["Ga", 0.5, 0.0, 0.1136], ["Ga", 0.6667, 0.3333, 0.1136], ["Ga", 0.8333, 0.6667, 0.1136], ["Ga", 0.8333, 0.1667, 0.1136], ["N", 0.1667, 0.6667, 0.1276], ["N", 0.3333, 1.0, 0.1276], ["N", 0.1667, 0.1667, 0.1276], ["N", 0.3333, 0.5, 0.1276], ["N", 0.5, 0.8333, 0.1276], ["N", 0.5, 0.3333, 0.1276], ["N", 0.6667, 0.6667, 0.1276], ["N", 0.8333, 1.0, 0.1276], ["N", 0.6667, 0.1667, 0.1276], ["N", 0.8333, 0.5, 0.1276], ["N", 0.0, 0.8333, 0.1276], ["N", 1.0, 0.3333, 0.1276], ["Ga", 0.1667, 0.6667, 0.1704], ["Ga", 0.3333, 1.0, 0.1704], ["Ga", 0.1667, 0.1667, 0.1704], ["Ga", 0.3333, 0.5, 0.1704], ["Ga", 0.5, 0.8333, 0.1704], ["Ga", 0.5, 0.3333, 0.1704], ["Ga", 0.6667, 0.6667, 0.1704], ["Ga", 0.8333, 1.0, 0.1704], ["Ga", 0.6667, 0.1667, 0.1704], ["Ga", 0.8333, 0.5, 0.1704], ["Ga", 0.0, 0.8333, 0.1704], ["Ga", 1.0, 0.3333, 0.1704], ["N", 0.0, 0.5, 0.1844], ["N", 0.1667, 0.8333, 0.1844], ["N", 0.0, 0.0, 0.1844], ["N", 0.1667, 0.3333, 0.1844], ["N", 0.3333, 0.6667, 0.1844], ["N", 0.3333, 0.1667, 0.1844], ["N", 0.5, 0.5, 0.1844], ["N", 0.6667, 0.8333, 0.1844], ["N", 0.5, 0.0, 0.1844], ["N", 0.6667, 0.3333, 0.1844], ["N", 0.8333, 0.6667, 0.1844], ["N", 0.8333, 0.1667, 0.1844], ["Ga", 0.0, 0.5, 0.2272], ["Ga", 0.1667, 0.8333, 0.2272], ["Ga", 0.0, 0.0, 0.2272], ["Ga", 0.1667, 0.3333, 0.2272], ["Ga", 0.3333, 0.6667, 0.2272], ["Ga", 0.3333, 0.1667, 0.2272], ["Ga", 0.5, 0.5, 0.2272], ["Ga", 0.6667, 0.8333, 0.2272], ["Ga", 0.5, 0.0, 0.2272], ["Ga", 0.6667, 0.3333, 0.2272], ["Ga", 0.8333, 0.6667, 0.2272], ["Ga", 0.8333, 0.1667, 0.2272], ["N", 0.1667, 0.6667, 0.2412], ["N", 0.3333, 1.0, 0.2412], ["N", 0.1667, 0.1667, 0.2412], ["N", 0.3333, 0.5, 0.2412], ["N", 0.5, 0.8333, 0.2412], ["N", 0.5, 0.3333, 0.2412], ["N", 0.6667, 0.6667, 0.2412], ["N", 0.8333, 1.0, 0.2412], ["N", 0.6667, 0.1667, 0.2412], ["N", 0.8333, 0.5, 0.2412], ["N", 0.0, 0.8333, 0.2412], ["N", 1.0, 0.3333, 0.2412], ["H", 0.3333, 1.0, 0.2635], ["H", 0.1667, 0.1667, 0.2635], ["H", 0.3333, 0.5, 0.2635], ["H", 0.5, 0.8333, 0.2635], ["H", 0.6667, 0.6667, 0.2635], ["H", 0.6667, 0.1667, 0.2635], ["H", 0.8333, 0.5, 0.2635], ["H", 0.0, 0.8333, 0.2635], ["H", 1.0, 0.3333, 0.2635], ["La", 0.2244, 0.5768, 0.8131], ["O", 0.6704, 0.0004, 0.7032], ["O", 0.5063, 0.4942, 0.9612], ["O", 0.1384, 0.3369, 0.6555], ["O", 0.6703, 0.7863, 0.7551], ["La", 0.5724, 0.2588, 0.7384], ["O", 0.5741, 0.7676, 0.8192], ["O", 0.0884, 0.2979, 0.7454], ["O", 0.5774, 0.5399, 0.7808], ["Ti", 0.6447, 0.9439, 0.7411], ["O", 0.9331, 0.7486, 0.7511], ["O", 0.3806, 0.3081, 0.7472], ["O", 0.2002, 0.2494, 0.7929], ["O", 0.9423, 0.6012, 0.8857], ["Ti", 0.1911, 0.4996, 0.7389], ["O", 0.1659, 0.3456, 0.9579], ["O", 0.6584, 0.4743, 0.7159], ["O", 0.0071, 0.4022, 0.7932], ["O", 0.7106, 0.3341, 0.7814], ["O", 0.9621, 0.6131, 0.8145], ["O", 0.536, 0.5592, 0.9086], ["O", 0.9738, 0.9815, 0.6544], ["O", 0.6836, 0.3332, 0.6544], ["La", 0.9337, 0.1741, 0.7012], ["O", 0.773, 0.1941, 0.8191], ["O", 0.0064, 0.505, 0.961], ["O", 0.4381, 0.2684, 0.8092], ["O", 0.799, 0.0037, 0.8753], ["Ti", 0.3961, 0.3972, 0.7931], ["La", 0.861, 0.5139, 0.6916], ["Ti", 0.6761, 0.7109, 0.8013], ["Ti", 0.0726, 0.5282, 0.8827], ["O", 0.4919, 0.9978, 0.96], ["La", 0.2505, 0.2063, 0.844], ["O", 0.9308, 0.3528, 0.9051], ["Ti", 0.8757, 0.6263, 0.8478], ["O", 0.3802, 0.658, 0.9618], ["O", 0.7179, 0.6432, 0.8378], ["La", 0.4422, 0.8361, 0.6806], ["O", 0.3611, 0.4592, 0.8275], ["La", 0.7293, 0.5101, 0.9224], ["O", 0.5376, 0.0174, 0.6493], ["La", 0.5163, 0.0996, 0.8091], ["O", 0.2315, 0.7097, 0.8623], ["O", 0.4539, 0.7977, 0.7313], ["La", 0.7774, 0.0031, 0.9306], ["O", 0.657, 0.8108, 0.6545], ["La", 0.0819, 0.8549, 0.7961], ["O", 0.7623, 0.2804, 0.7066], ["La", 0.3367, 0.3165, 0.9305], ["Ti", 0.9479, 0.9613, 0.8683], ["O", 0.0486, 0.4486, 0.7061], ["O", 0.855, 0.8558, 0.7943], ["O", 0.1345, 0.142, 0.7105], ["O", 0.061, 0.0221, 0.763], ["La", 0.3243, 0.7941, 0.9302], ["Ti", 0.6533, 0.1748, 0.6745], ["Ti", 0.0261, 0.3817, 0.9409], ["Ti", 0.3093, 0.9055, 0.8618], ["O", 0.5398, 0.7986, 0.9146], ["O", 0.9881, 0.824, 0.8487], ["La", 0.0384, 0.87, 0.9284], ["Ti", 0.1853, 0.2007, 0.7477], ["O", 0.6418, 0.1185, 0.9146], ["O", 0.7769, 0.4124, 0.8454], ["O", 0.1808, 0.5387, 0.914], ["O", 0.5549, 0.0178, 0.7633], ["O", 0.3626, 0.165, 0.9585], ["O", 0.0714, 0.4297, 0.8525], ["Ti", 0.3437, 0.8414, 0.758], ["O", 0.6694, 0.3226, 0.9591], ["O", 0.2165, 0.848, 0.6563], ["O", 0.187, 0.6508, 0.7539], ["O", 0.8175, 0.1728, 0.6562], ["O", 0.4983, 0.001, 0.8555], ["O", 0.2696, 0.0047, 0.8341], ["O", 0.3188, 0.8329, 0.798], ["Ti", 0.5412, 0.1699, 0.9383], ["O", 0.3285, 0.1838, 0.6525], ["Ti", 0.8214, 0.8294, 0.6693], ["O", 0.0969, 0.072, 0.8905], ["La", 0.9484, 0.1585, 0.7941], ["O", 0.985, 0.0025, 0.9568], ["O", 0.0259, 0.5188, 0.6535], ["Ti", 0.8789, 0.87, 0.7501], ["O", 0.844, 0.6658, 0.9569], ["O", 0.8314, 0.6763, 0.6554], ["O", 0.2792, 0.9481, 0.746], ["O", 0.8367, 0.0524, 0.7488], ["La", 0.6053, 0.7356, 0.8704], ["La", 0.2416, 0.0301, 0.6863], ["O", 0.1748, 0.8248, 0.9598], ["Ti", 0.8445, 0.3914, 0.808], ["O", 0.0189, 0.0784, 0.8352], ["La", 0.5237, 0.5695, 0.7316], ["O", 0.2719, 0.9354, 0.8983], ["O", 0.8332, 0.8086, 0.8968], ["O", 0.318, 0.6364, 0.6516], ["O", 0.8777, 0.2082, 0.959], ["O", 0.3247, 0.5136, 0.7672], ["O", 0.3067, 0.5404, 0.7063], ["La", 0.7555, 0.2008, 0.8706], ["O", 0.6764, 0.8066, 0.9621], ["Ti", 0.5298, 0.6659, 0.9425], ["Ti", 0.1649, 0.4931, 0.6726], ["O", 0.5144, 0.2803, 0.9105], ["O", 0.4873, 0.1058, 0.6976], ["O", 0.8403, 0.8547, 0.7076]]}, "structure_after_r2scan": {"lattice_angstrom": [[9.567, 5.524, 0.0], [-9.567, 5.524, 0.0], [0.0, 0.0, 45.73]], "sites_fractional": [["Ga", 0.0028, 0.5043, 0.6135], ["Ga", 0.1721, 0.8391, 0.6171], ["Ga", 0.9991, 0.0022, 0.6131], ["Ga", 0.1617, 0.3303, 0.6152], ["Ga", 0.3305, 0.668, 0.6137], ["Ga", 0.3334, 0.1716, 0.6138], ["Ga", 0.4994, 0.4997, 0.6069], ["Ga", 0.6644, 0.8364, 0.6139], ["Ga", 0.5014, 0.0037, 0.611], ["Ga", 0.669, 0.3355, 0.6131], ["Ga", 0.8364, 0.6698, 0.6143], ["Ga", 0.8303, 0.1695, 0.6167], ["N", 0.168, 0.6725, 0.5995], ["N", 0.3338, 0.0047, 0.5995], ["N", 0.1633, 0.1685, 0.5993], ["N", 0.3306, 0.4988, 0.6003], ["N", 0.4981, 0.8316, 0.5994], ["N", 0.5035, 0.3359, 0.5987], ["N", 0.6678, 0.6687, 0.5998], ["N", 0.8313, 0.0032, 0.6003], ["N", 0.6693, 0.171, 0.5986], ["N", 0.8349, 0.5041, 0.6001], ["N", 0.0028, 0.8355, 0.6005], ["N", 0.9978, 0.334, 0.6002], ["Ga", 0.1666, 0.6683, 0.5572], ["Ga", 0.3324, 0.9999, 0.5572], ["Ga", 0.1659, 0.167, 0.557], ["Ga", 0.3307, 0.4995, 0.5565], ["Ga", 0.4997, 0.8328, 0.5568], ["Ga", 0.5005, 0.3317, 0.556], ["Ga", 0.6688, 0.6686, 0.5564], ["Ga", 0.8335, 0.0017, 0.5575], ["Ga", 0.6681, 0.1674, 0.5567], ["Ga", 0.8339, 0.5007, 0.5572], ["Ga", 0.0016, 0.8339, 0.5576], ["Ga", 0.9988, 0.3326, 0.5576], ["N", 0.0, 0.5, 0.5428], ["N", 0.1667, 0.8333, 0.5428], ["N", 0.0, 0.0, 0.5428], ["N", 0.1667, 0.3333, 0.5428], ["N", 0.3333, 0.6667, 0.5428], ["N", 0.3333, 0.1667, 0.5428], ["N", 0.5, 0.5, 0.5428], ["N", 0.6667, 0.8333, 0.5428], ["N", 0.5, 0.0, 0.5428], ["N", 0.6667, 0.3333, 0.5428], ["N", 0.8333, 0.6667, 0.5428], ["N", 0.8333, 0.1667, 0.5428], ["Ga", 0.0, 0.5, 0.5], ["Ga", 0.1667, 0.8333, 0.5], ["Ga", 0.0, 0.0, 0.5], ["Ga", 0.1667, 0.3333, 0.5], ["Ga", 0.3333, 0.6667, 0.5], ["Ga", 0.3333, 0.1667, 0.5], ["Ga", 0.5, 0.5, 0.5], ["Ga", 0.6667, 0.8333, 0.5], ["Ga", 0.5, 0.0, 0.5], ["Ga", 0.6667, 0.3333, 0.5], ["Ga", 0.8333, 0.6667, 0.5], ["Ga", 0.8333, 0.1667, 0.5], ["N", 0.1667, 0.6667, 0.486], ["N", 0.3333, 1.0, 0.486], ["N", 0.1667, 0.1667, 0.486], ["N", 0.3333, 0.5, 0.486], ["N", 0.5, 0.8333, 0.486], ["N", 0.5, 0.3333, 0.486], ["N", 0.6667, 0.6667, 0.486], ["N", 0.8333, 1.0, 0.486], ["N", 0.6667, 0.1667, 0.486], ["N", 0.8333, 0.5, 0.486], ["N", 0.0, 0.8333, 0.486], ["N", 1.0, 0.3333, 0.486], ["Ga", 0.1667, 0.6667, 0.4432], ["Ga", 0.3333, 1.0, 0.4432], ["Ga", 0.1667, 0.1667, 0.4432], ["Ga", 0.3333, 0.5, 0.4432], ["Ga", 0.5, 0.8333, 0.4432], ["Ga", 0.5, 0.3333, 0.4432], ["Ga", 0.6667, 0.6667, 0.4432], ["Ga", 0.8333, 1.0, 0.4432], ["Ga", 0.6667, 0.1667, 0.4432], ["Ga", 0.8333, 0.5, 0.4432], ["Ga", 0.0, 0.8333, 0.4432], ["Ga", 1.0, 0.3333, 0.4432], ["N", 0.0, 0.5, 0.4292], ["N", 0.1667, 0.8333, 0.4292], ["N", 0.0, 0.0, 0.4292], ["N", 0.1667, 0.3333, 0.4292], ["N", 0.3333, 0.6667, 0.4292], ["N", 0.3333, 0.1667, 0.4292], ["N", 0.5, 0.5, 0.4292], ["N", 0.6667, 0.8333, 0.4292], ["N", 0.5, 0.0, 0.4292], ["N", 0.6667, 0.3333, 0.4292], ["N", 0.8333, 0.6667, 0.4292], ["N", 0.8333, 0.1667, 0.4292], ["Ga", 0.0, 0.5, 0.3864], ["Ga", 0.1667, 0.8333, 0.3864], ["Ga", 0.0, 0.0, 0.3864], ["Ga", 0.1667, 0.3333, 0.3864], ["Ga", 0.3333, 0.6667, 0.3864], ["Ga", 0.3333, 0.1667, 0.3864], ["Ga", 0.5, 0.5, 0.3864], ["Ga", 0.6667, 0.8333, 0.3864], ["Ga", 0.5, 0.0, 0.3864], ["Ga", 0.6667, 0.3333, 0.3864], ["Ga", 0.8333, 0.6667, 0.3864], ["Ga", 0.8333, 0.1667, 0.3864], ["N", 0.1667, 0.6667, 0.3724], ["N", 0.3333, 1.0, 0.3724], ["N", 0.1667, 0.1667, 0.3724], ["N", 0.3333, 0.5, 0.3724], ["N", 0.5, 0.8333, 0.3724], ["N", 0.5, 0.3333, 0.3724], ["N", 0.6667, 0.6667, 0.3724], ["N", 0.8333, 1.0, 0.3724], ["N", 0.6667, 0.1667, 0.3724], ["N", 0.8333, 0.5, 0.3724], ["N", 0.0, 0.8333, 0.3724], ["N", 1.0, 0.3333, 0.3724], ["H", 0.3333, 1.0, 0.3501], ["H", 0.1667, 0.1667, 0.3501], ["H", 0.3333, 0.5, 0.3501], ["H", 0.5, 0.8333, 0.3501], ["H", 0.6667, 0.6667, 0.3501], ["H", 0.6667, 0.1667, 0.3501], ["H", 0.8333, 0.5, 0.3501], ["H", 0.0, 0.8333, 0.3501], ["H", 1.0, 0.3333, 0.3501], ["Ga", 0.0007, 0.5023, 0.0022], ["Ga", 0.1655, 0.8324, 0.9995], ["Ga", 0.9973, 0.9996, 0.9972], ["Ga", 0.1653, 0.3339, 0.9986], ["Ga", 0.3361, 0.6626, 0.0019], ["Ga", 0.3344, 0.1627, 0.9998], ["Ga", 0.5008, 0.4959, 0.0013], ["Ga", 0.667, 0.8292, 0.0022], ["Ga", 0.4968, 0.997, 0.001], ["Ga", 0.6683, 0.3322, 0.0007], ["Ga", 0.8341, 0.6667, 0.9978], ["Ga", 0.8384, 0.1728, 0.999], ["N", 0.1705, 0.6676, 0.0142], ["N", 0.3309, 0.9975, 0.0148], ["N", 0.1665, 0.1664, 0.0121], ["N", 0.3328, 0.4949, 0.0146], ["N", 0.5009, 0.8322, 0.0147], ["N", 0.5006, 0.3297, 0.0144], ["N", 0.668, 0.663, 0.0146], ["N", 0.8327, 0.0019, 0.0131], ["N", 0.6681, 0.165, 0.0136], ["N", 0.8326, 0.5006, 0.014], ["N", 0.9985, 0.8338, 0.0131], ["N", 0.0026, 0.3352, 0.0146], ["Ga", 0.1674, 0.6675, 0.0569], ["Ga", 0.3325, 0.9997, 0.0569], ["Ga", 0.1664, 0.1665, 0.0556], ["Ga", 0.3327, 0.4986, 0.057], ["Ga", 0.5002, 0.8336, 0.0572], ["Ga", 0.4999, 0.3326, 0.0568], ["Ga", 0.6675, 0.6658, 0.0569], ["Ga", 0.8341, 0.001, 0.0562], ["Ga", 0.6673, 0.1665, 0.0565], ["Ga", 0.8328, 0.5007, 0.0567], ["Ga", 0.9994, 0.8335, 0.0558], ["Ga", 0.0006, 0.3333, 0.0569], ["N", 0.0, 0.5, 0.0708], ["N", 0.1667, 0.8333, 0.0708], ["N", 0.0, 0.0, 0.0708], ["N", 0.1667, 0.3333, 0.0708], ["N", 0.3333, 0.6667, 0.0708], ["N", 0.3333, 0.1667, 0.0708], ["N", 0.5, 0.5, 0.0708], ["N", 0.6667, 0.8333, 0.0708], ["N", 0.5, 0.0, 0.0708], ["N", 0.6667, 0.3333, 0.0708], ["N", 0.8333, 0.6667, 0.0708], ["N", 0.8333, 0.1667, 0.0708], ["Ga", 0.0, 0.5, 0.1136], ["Ga", 0.1667, 0.8333, 0.1136], ["Ga", 0.0, 0.0, 0.1136], ["Ga", 0.1667, 0.3333, 0.1136], ["Ga", 0.3333, 0.6667, 0.1136], ["Ga", 0.3333, 0.1667, 0.1136], ["Ga", 0.5, 0.5, 0.1136], ["Ga", 0.6667, 0.8333, 0.1136], ["Ga", 0.5, 0.0, 0.1136], ["Ga", 0.6667, 0.3333, 0.1136], ["Ga", 0.8333, 0.6667, 0.1136], ["Ga", 0.8333, 0.1667, 0.1136], ["N", 0.1667, 0.6667, 0.1276], ["N", 0.3333, 1.0, 0.1276], ["N", 0.1667, 0.1667, 0.1276], ["N", 0.3333, 0.5, 0.1276], ["N", 0.5, 0.8333, 0.1276], ["N", 0.5, 0.3333, 0.1276], ["N", 0.6667, 0.6667, 0.1276], ["N", 0.8333, 1.0, 0.1276], ["N", 0.6667, 0.1667, 0.1276], ["N", 0.8333, 0.5, 0.1276], ["N", 0.0, 0.8333, 0.1276], ["N", 1.0, 0.3333, 0.1276], ["Ga", 0.1667, 0.6667, 0.1704], ["Ga", 0.3333, 1.0, 0.1704], ["Ga", 0.1667, 0.1667, 0.1704], ["Ga", 0.3333, 0.5, 0.1704], ["Ga", 0.5, 0.8333, 0.1704], ["Ga", 0.5, 0.3333, 0.1704], ["Ga", 0.6667, 0.6667, 0.1704], ["Ga", 0.8333, 1.0, 0.1704], ["Ga", 0.6667, 0.1667, 0.1704], ["Ga", 0.8333, 0.5, 0.1704], ["Ga", 0.0, 0.8333, 0.1704], ["Ga", 1.0, 0.3333, 0.1704], ["N", 0.0, 0.5, 0.1844], ["N", 0.1667, 0.8333, 0.1844], ["N", 0.0, 0.0, 0.1844], ["N", 0.1667, 0.3333, 0.1844], ["N", 0.3333, 0.6667, 0.1844], ["N", 0.3333, 0.1667, 0.1844], ["N", 0.5, 0.5, 0.1844], ["N", 0.6667, 0.8333, 0.1844], ["N", 0.5, 0.0, 0.1844], ["N", 0.6667, 0.3333, 0.1844], ["N", 0.8333, 0.6667, 0.1844], ["N", 0.8333, 0.1667, 0.1844], ["Ga", 0.0, 0.5, 0.2272], ["Ga", 0.1667, 0.8333, 0.2272], ["Ga", 0.0, 0.0, 0.2272], ["Ga", 0.1667, 0.3333, 0.2272], ["Ga", 0.3333, 0.6667, 0.2272], ["Ga", 0.3333, 0.1667, 0.2272], ["Ga", 0.5, 0.5, 0.2272], ["Ga", 0.6667, 0.8333, 0.2272], ["Ga", 0.5, 0.0, 0.2272], ["Ga", 0.6667, 0.3333, 0.2272], ["Ga", 0.8333, 0.6667, 0.2272], ["Ga", 0.8333, 0.1667, 0.2272], ["N", 0.1667, 0.6667, 0.2412], ["N", 0.3333, 1.0, 0.2412], ["N", 0.1667, 0.1667, 0.2412], ["N", 0.3333, 0.5, 0.2412], ["N", 0.5, 0.8333, 0.2412], ["N", 0.5, 0.3333, 0.2412], ["N", 0.6667, 0.6667, 0.2412], ["N", 0.8333, 1.0, 0.2412], ["N", 0.6667, 0.1667, 0.2412], ["N", 0.8333, 0.5, 0.2412], ["N", 0.0, 0.8333, 0.2412], ["N", 1.0, 0.3333, 0.2412], ["H", 0.3333, 1.0, 0.2635], ["H", 0.1667, 0.1667, 0.2635], ["H", 0.3333, 0.5, 0.2635], ["H", 0.5, 0.8333, 0.2635], ["H", 0.6667, 0.6667, 0.2635], ["H", 0.6667, 0.1667, 0.2635], ["H", 0.8333, 0.5, 0.2635], ["H", 0.0, 0.8333, 0.2635], ["H", 1.0, 0.3333, 0.2635], ["La", 0.1846, 0.5862, 0.8133], ["O", 0.6349, 0.9988, 0.7047], ["O", 0.4976, 0.4917, 0.9607], ["O", 0.1394, 0.3469, 0.6553], ["O", 0.6519, 0.7914, 0.7542], ["La", 0.56, 0.2678, 0.7369], ["O", 0.5482, 0.7756, 0.8191], ["O", 0.0567, 0.3039, 0.7482], ["O", 0.5546, 0.551, 0.782], ["Ti", 0.6132, 0.9456, 0.7423], ["O", 0.9017, 0.7547, 0.7585], ["O", 0.3632, 0.3026, 0.7494], ["O", 0.1772, 0.2622, 0.795], ["O", 0.9204, 0.6075, 0.8881], ["Ti", 0.1678, 0.5003, 0.7395], ["O", 0.1591, 0.3466, 0.9573], ["O", 0.6455, 0.4819, 0.7153], ["O", 0.9717, 0.4066, 0.795], ["O", 0.6747, 0.3376, 0.7832], ["O", 0.9414, 0.6212, 0.8175], ["O", 0.5103, 0.5498, 0.9075], ["O", 0.9849, 0.9883, 0.6539], ["O", 0.6751, 0.3339, 0.6535], ["La", 0.9097, 0.1786, 0.7039], ["O", 0.7405, 0.2002, 0.8204], ["O", 0.9977, 0.5003, 0.962], ["O", 0.413, 0.2854, 0.8138], ["O", 0.7781, 0.0125, 0.875], ["Ti", 0.3755, 0.4151, 0.7956], ["La", 0.8463, 0.5108, 0.6896], ["Ti", 0.6555, 0.7279, 0.8005], ["Ti", 0.047, 0.5293, 0.8837], ["O", 0.4778, 0.9924, 0.9612], ["La", 0.2255, 0.2285, 0.846], ["O", 0.9079, 0.3584, 0.9059], ["Ti", 0.8485, 0.6263, 0.8494], ["O", 0.3652, 0.6551, 0.9616], ["O", 0.7008, 0.6582, 0.8368], ["La", 0.3873, 0.8555, 0.6857], ["O", 0.3376, 0.4804, 0.8291], ["La", 0.7109, 0.5045, 0.9234], ["O", 0.527, 0.0082, 0.6502], ["La", 0.4784, 0.1094, 0.8094], ["O", 0.2045, 0.7185, 0.8624], ["O", 0.4259, 0.7901, 0.7347], ["La", 0.7634, 0.9953, 0.9296], ["O", 0.6749, 0.8228, 0.654], ["La", 0.0473, 0.8769, 0.8031], ["O", 0.7458, 0.2797, 0.7063], ["La", 0.3209, 0.3068, 0.9296], ["Ti", 0.925, 0.9703, 0.8695], ["O", 0.0345, 0.4568, 0.7061], ["O", 0.8281, 0.8876, 0.7955], ["O", 0.1227, 0.1694, 0.712], ["O", 0.0464, 0.0344, 0.7632], ["La", 0.3116, 0.795, 0.93], ["Ti", 0.6367, 0.1723, 0.6737], ["Ti", 0.0128, 0.3796, 0.9404], ["Ti", 0.2845, 0.9151, 0.8635], ["O", 0.5201, 0.7931, 0.9142], ["O", 0.9629, 0.8276, 0.8533], ["La", 0.0184, 0.8612, 0.927], ["Ti", 0.1686, 0.217, 0.7503], ["O", 0.6243, 0.1074, 0.9161], ["O", 0.7488, 0.4205, 0.848], ["O", 0.1626, 0.5405, 0.9135], ["O", 0.5165, 0.0213, 0.7627], ["O", 0.3564, 0.1664, 0.9593], ["O", 0.0491, 0.4346, 0.8529], ["Ti", 0.3108, 0.844, 0.7562], ["O", 0.6614, 0.3186, 0.9598], ["O", 0.2028, 0.8665, 0.6567], ["O", 0.1655, 0.6463, 0.7583], ["O", 0.8096, 0.1737, 0.6567], ["O", 0.4715, 0.008, 0.8558], ["O", 0.2447, 0.0218, 0.8385], ["O", 0.2724, 0.8689, 0.7951], ["Ti", 0.5292, 0.1659, 0.9397], ["O", 0.3289, 0.2126, 0.6512], ["Ti", 0.8305, 0.8394, 0.6697], ["O", 0.0718, 0.0845, 0.8923], ["La", 0.9202, 0.1635, 0.7954], ["O", 0.9772, 0.9956, 0.9574], ["O", 0.0196, 0.5232, 0.6534], ["Ti", 0.8606, 0.8812, 0.751], ["O", 0.8334, 0.6603, 0.9575], ["O", 0.8349, 0.6821, 0.6556], ["O", 0.2557, 0.9192, 0.7298], ["O", 0.805, 0.0587, 0.7507], ["La", 0.5745, 0.728, 0.8693], ["La", 0.2191, 0.0594, 0.6848], ["O", 0.1597, 0.8217, 0.9598], ["Ti", 0.8102, 0.3931, 0.8095], ["O", 0.9997, 0.0757, 0.8352], ["La", 0.5021, 0.5717, 0.7319], ["O", 0.2563, 0.9422, 0.901], ["O", 0.8076, 0.82, 0.8994], ["O", 0.3125, 0.654, 0.6541], ["O", 0.8711, 0.205, 0.9587], ["O", 0.3016, 0.506, 0.7666], ["O", 0.2875, 0.537, 0.7075], ["La", 0.7202, 0.1993, 0.8717], ["O", 0.6593, 0.8, 0.9618], ["Ti", 0.5119, 0.6601, 0.9417], ["Ti", 0.1594, 0.4984, 0.673], ["O", 0.5086, 0.277, 0.9111], ["O", 0.4704, 0.1212, 0.6943], ["O", 0.8512, 0.881, 0.7082]]}, "definitions": "The barrier for holes is the channel's valence edge less the insulator's, and that for electrons is the insulator's conduction edge less the channel's. By our own rule, the glass's valence edge passes over one filled level for every 20 anions, which in oxides usually puts it 0.2 to 0.7 eV under the highest, and with nitrogen can put it further. Its conduction edge passes over up to as many empty levels that are spread over fewer than ten atoms.", "run_times": ["r²SCAN and HSE06 on the channel's crystal (4 atoms): 11 s on 16 vCPUs (Intel Xeon).", "melt, quench and vibrations of the glass with PET-MAD, 6 runs (99 atoms): 1,944 to 2,293 s each on 4 vCPUs (AMD EPYC).", "r²SCAN relaxation of the glass in the DFT code, 6 runs (99 atoms): 175 to 718 s each on 16 vCPUs (AMD EPYC, Intel Xeon).", "levels of the glass in the DFT code, once with HSE06 and twice with dielectric-dependent PBE0, 6 runs (99 atoms): 275 to 429 s each on 16 vCPUs (AMD EPYC, Intel Xeon).", "melt and quench of the insulator on the channel with PET-MAD, 10 runs (276 atoms): 981 to 1,899 s each on 16 vCPUs (AMD EPYC).", "r²SCAN relaxation of the stack in the DFT code, 10 runs (366 atoms): 310 to 1,060 s each on 16 vCPUs (AMD EPYC, Intel Xeon)."]}